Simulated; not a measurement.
{"film": "ScSi", "face": "ScSi(010)", "precursor": "Sc(Me-amd)3", "co_reactants": ["SiH2Cl2"], "abbreviations": {"HMe-amd": "N,N'-dimethylacetamidine, C4H10N2", "Me-amd": "N,N'-dimethylacetamidinate, C4H9N2"}, "about": "A calculated cycle of thermal atomic layer deposition (ALD), in growth on one face of the film itself, so it says nothing of nucleation on another material. Its values are calculated, and use a measurement only where they say so. The precursor and the process may never have been tried, and volatility wasn't calculated. * marks an adsorbed species, (g) a gas and (s) a solid. Formulas show which atoms are joined, and no multiple bonds.", "caveat": "In rev-vdW-DF2's tests of this slab with Cl, CO and an adatom, a finer k-mesh than the energies' moved an energy of adsorption by up to 0.01 eV (0.6%), a wider cell (where the site was the same) by 0.007 eV (0.3%), and more held layers by 0.02 eV (1.1%), where the percentages are of those energies' mean size. Its low work function can bring the program's warning of density in the vacuum, but 7.5 Å more vacuum moved the energies of HN(CH₃)₂, CH₃ and Br by at most 0.001 eV (0.1% of their binding).", "series": ["Thermal ALD on ScSi(010) with SiH2Cl2, in which the metal's precursor changes", "Thermal ALD on ScSi(010) from Sc(Me-amd)3, in which the co-reactant changes", "Thermal ALD from Sc(Me-amd)3 and SiH2Cl2, in which the film or its face changes"], "conditions": "Sc(Me-amd)3 at 10 Pa for 2 s, then SiH2Cl2 at 100 Pa for 10 s, each followed by 5 s in vacuum.", "method": {"slab": "The slab was cut from the crystal at rev-vdW-DF2's lattice (a = 3.975, b = 9.870, c = 3.658 Å), and is 7.6 Å thick, with its lowest 50% of atoms held and Sc and Si outermost. In rev-vdW-DF2 it had the lowest surface energy of 26 endings of 9 low-index faces that aren't polar, each in its smallest cell, at chemical potentials midway between those of the film's equilibria with its two neighbouring solids.", "dft": "Plane-wave PAW DFT in our DFT code. Each adsorbed fragment and each step was calculated alone on a slab about 11 to 14 Å wide. Learned potentials proposed poses and paths, and rev-vdW-DF2 gave the structures and the adsorbates' harmonic vibrations. r²SCAN+rVV10, optB88-vdW and RPBE are single points on those. optB88-vdW is close kin to rev-vdW-DF2, so their agreement shows little. RPBE has no dispersion, and can leave a molecule unbound on those structures, which acts as a false barrier to its landing, so its kinetics means little for bulky precursors.", "network": "The steps were listed by rule: the loss of each ligand, the scissions of small fragments, chosen transfers of H and of ligands, and the ways to volatile products. A step outside that list may be faster. A metal complex or silane that any of our cycles doses is taken only in the pose in which it lands, even where a step makes it on the face. Some have a form that is lower by 0.2 to about 2 eV, so such a step can be far too slow. A larger ligand breaks down only by the one or two routes that a rough search with the learned potential PET-MAD found easiest, and takes H in one order. That choice matters: for one Ru precursor, adding other cycles' carbon fragments cut the growth 7 to 600 times, and the precursor's own deposition thousands of times.", "rates": "Harmonic transition-state theory, on the adsorbates' own modes less a saddle's lowest, with those under 50 cm⁻¹ raised to that, and ideal gases with their full entropy. There's no tunnelling, and equivalent paths count once. Diffusion and a molecule's landing in its adsorbed state are assumed to have no barrier. An atom joins or leaves a solid, with no barrier, as a bare adatom. On a flat face a lone one usually lies well above the solid, so the last ligand may leave more easily at a real step or island. A metal atom can also do so with one of the face's O, as at a kink, and in a further run with one halogen. Either can give etching, which may or may not be real. Where DFT's layers of a compound film's own elements, or of Al or Zn, gather into islands, atoms also pass straight between those and the solids, which can speed etching as well as growth, though a step's values are a lone adatom's. Other atoms first have to leave theirs.", "simulation": "Our own mean-field rate equations, with 15 sites a nm² and nothing fitted to measurements, ran from the clean face for up to 100 cycles. Residues can go on building up for thousands, so even a growth that isn't marked as still changing may later fall, or stop. By-products never return, one with a metal, Si or B but no C or H leaves no faster than its vapour pressure in that functional allows (where it isn't also a reactant, and the calculated solids and 100 Pa of O2 can make it up; RPBE's is often many powers of ten above the others', and can give false etching), and the face keeps its structure. In a cycle, residues stay on top and block the face, and a solid that their chemical potentials favour is only noted. The precursor was also run by itself, on the steps that all its cycles on this face share, and once more with its metal's carbides, nitrides, oxides and phosphides free to grow and one atomic layer of the film within reach. Any carbon of its own can also become graphite, with no barrier, in a third such run, and in no other. In those three its own O, and its N except on a nitride, are crowded as its other fragments are. No other solid has a surface of its own, so the model can miss the growth of an oxide that ends a real window. The cycles ended sooner only where they repeated exactly, or were very slow to integrate. Any others are marked as still changing if their deposit varied by over 5% plus 0.005 atoms a nm² in the last 30, unless they swing. A swing's mean can depend on the time steps. The metal and each calculated compound of the film's two elements can grow, with no barrier to nucleation or to mixing, though a bare metal atom reaches a compound only through its pure solid, and one atomic layer of the earlier film can react in each cycle, or in the whole of a reactant's run by itself. Many windows rest on that depth. Si or B that nothing takes up stays adsorbed, so its dose limits itself by assumption. Bare foreign adatoms that are under 1e-20 a site name no solid, unless the face also holds islands of them, or bare carbon chains.", "crowding": "A fragment's binding weakens as in DFT's layers of it, or of one with the same two or more atoms other than H, and steeply beyond the densest, which a small cell can make too sharp for a large ligand. Any other, and NH3, is raised by the layer's spreading pressure times its van der Waals footprint, and if it's volatile by at most its binding. Any attraction in DFT's layers is left out, unless single atoms gather into islands. A gas with a calculated vapour pressure counts as volatile above 1e-4 Pa, a sharp switch that can itself start or stop the growth. Only this cycle's own layers lend their curves, so another cycle on this face may crowd the same fragment differently. A molecule that may lie on top of the layer takes almost no room, so one that evaporates slowly can pile up past a layer. A metal complex's saddle is raised as its reactants are, and any other by the mean of its two sides. There are no hydrogen bonds between unlike species, so NH3 and H2O are hindered too much. In 5678 of our rev-vdW-DF2 calculations of a fragment or a saddle in a layer of another, made after this rule was chosen, the mean rise was 0.52 eV, and 0.80 eV by this rule, whose mean error was 0.50 eV (77% of the rises' mean size). 40% of those layers were of O, CO, Cl or F, and 75% on pure metals. A full layer can jam, since a step's products need their whole size in it, which can give a false lack of growth. Growth can be very sensitive to those sizes: making one residue 7% smaller cut one cycle's a hundredfold, and giving fragments that differ only in H their own sizes, in place of one, moved some onsets by over 200 K, in several functionals alike. The model also assumes that H crowds only H, that bare metal atoms crowd only each other, that a co-reactant's own O, N, halogen, Si, B, Al or Zn species crowd only each other (but for O beside a halide or oxide precursor), and that all the rest crowd each other. In DFT's layers those groups do crowd each other. The assumption stands in for a real layer's defects and for reactions on top of it, so the groups' amounts can add up to more than a real face holds. One further run has a single group. Where a layer was calculated in two cells, and its lone fragment binds more strongly in the wider one than in the narrower, that gain is left out, as is any smaller repulsion."}, "checks_against_measurements": ["This model missed our pass mark against published processes (70% of each outcome right, and temperatures within 50 K, better than guessing their median and 75% in order). So did an earlier version, whose cases guided its changes. It ran at its own doses, on flat faces, and is fitted to no case, but wasn't built blind to any. Growth counted, self-limited or not, at any temperature that the paper tried, unless one foreign solid stayed favoured. The figures are rev-vdW-DF2's. Its new cases are too few for a pass. Of 6 processes that grew the metal, it grew it in 3, but all of those are just old cases with one more dose. In 6 that grew an oxide or a nitride, it grew no metal, but nothing else either. For 7 precursors, its temperatures of decomposition were a mean 219 K from the published ones (42% of the absolute temperature; +162 K with its sign), or 120 K (23%; +40 K) if their carbon can become graphite, against 85 K for guessing their median. Many of the published ones are only upper bounds, and one is disputed. On the old cases, which are no test of the changes, it grew the metal in 19 of the 24 that did (RPBE in 4, and rev-vdW-DF2 in 2 if every adsorbate crowds every other), and wrongly in 3 of the 11 that didn't. It was off by 78 K (16%; +58 K) in 18 lowest reported temperatures of growth, against 47 K for guessing, and by 267 K (50%; +255 K) in 8 of decomposition, or 126 K (24%; +37 K) with graphite, against 86 K. Temperatures outside 50 to 650 °C count as those ends, and without graphite 9 of the 15 precursors didn't decompose below 650 °C. Most of the processes that grew the metal burn the ligands of Ru, Rh or Ir, and none confirms the model's growth from a chloride, or of a silicide or an aluminide.", "The model also missed our pass mark on published processes for Co, Cu, Ni, Pt, W and four nitrides, with no silicide or aluminide among them. They were listed beforehand, but the model was then changed after runs on closely related cycles, and a few weren't calculated. In rev-vdW-DF2 it grew the metal in 13 of 15 that did (7 if every adsorbate crowds every other, and 4 in RPBE), though two of those were only a Cu precursor's own decomposition. The count stayed at 13 until more of nitrogen's steps were added, which made it 14, but that came after these results had been seen, so the gain is no test. It grew the metal in just 2 of 12 more that had been set aside as poorer tests. It grew a conducting nitride in 2 of 10 that did, and only from 450 °C. Of 28 that gave an oxide, another nitride or nothing, it wrongly grew the conductor in 11 (4 with that crowding), and nothing in 14. With O₂ or O₃ as the only co-reactant, all 12 processes of Co, Cu, Ni and W really gave oxides, but it gave the metal in 7. It was off by a mean 122 K (23% of the absolute temperature; +89 K with its sign) in 11 lowest reported temperatures of growth, most of all on the nitrides, against 79 K for guessing their median. In 11 temperatures of decomposition, many only bounds and none on Cu or Ni, it was off by 264 K (51%; +264 K), or 135 K (26%; +84 K) with graphite, against 66 K. Those figures count as 650 °C the 2 that didn't grow below that, and the 7 that didn't decompose (1 with graphite).", "Against the tabulated enthalpies of 26 whole reactions of 12 precursors (halides, carbonyls and RuO₄), for each molecule of precursor, the mean absolute error was 1.57 eV (47% of the mean size) in rev-vdW-DF2, 1.59 (47%) in r²SCAN+rVV10, 1.94 (57%) in optB88-vdW and 1.76 (52%) in RPBE. Every one was too far uphill in every method, so the methods' spread doesn't show this error. VASP repeated three of them in all but RPBE, and was a further 0.05 to 0.36 eV uphill (2% to 13% of the error). In rev-vdW-DF2, 93 differences between them of over 0.3 eV (5.1 on average) were 15% off, and 95% had the right sign. So rev-vdW-DF2 missed our pass mark (0.5 eV and 15%). For 3 that burn two precursors' ligands, the mean absolute error was 5.53 eV (8.9% of the mean size) in rev-vdW-DF2, 4.46 (7.1%) in r²SCAN+rVV10, 5.67 (9.1%) in optB88-vdW and 4.88 (7.8%) in RPBE. So rev-vdW-DF2 missed our pass mark (the same).", "Against 15 barriers of small molecules on Ru, Rh, Ir and NiAl, derived from measurements (three are those of functionals that match molecular beams, one of them RPBE), the mean absolute error was 0.41 eV (46% of the mean size) in rev-vdW-DF2, 0.50 (55%) in r²SCAN+rVV10, 0.35 (39%) in optB88-vdW and 0.16 (18%) in RPBE. On average rev-vdW-DF2 put the 7 from the gas 0.56 eV (77%) too low, the 5 splittings on the surface 0.29 eV (31%) too low and the 3 recombinations 0.28 eV (22%) too high. In rev-vdW-DF2, 29 differences between them of over 0.2 eV (0.87 on average) were 58% off, and 86% had the right sign. So rev-vdW-DF2 missed our pass mark (0.2 eV and 25%, with differences under 50% off and 85% right in sign). RPBE met it. Trends between faces are barely tested. No measured case had a halogen, a precursor or a large ligand, or was on Mo or a silicide.", "Against 9 binding energies of H, O and small molecules on Ru, Rh and Ir, derived from measurements, the mean absolute error was 0.33 eV (29% of the mean size) in rev-vdW-DF2, 0.49 (43%) in r²SCAN+rVV10, 0.33 (29%) in optB88-vdW and 0.29 (25%) in RPBE. In rev-vdW-DF2, all of them were too strong. RPBE's error is mostly that of NH₃ and two alkanes, which it binds too weakly or not at all. In rev-vdW-DF2, 7 differences between them of over 0.2 eV (0.61 on average) were 25% off, and 100% had the right sign. So rev-vdW-DF2 missed our pass mark (0.2 eV and 25%, with differences under 50% off and 85% right in sign). Trends between faces are barely tested. No measured case had a halogen, a precursor or a large ligand, or was on Mo or a compound."], "this_network": {"fragments": 78, "steps": {"with a saddle": 102, "with no saddle on their lowest proposed path": 8, "with an estimated top": 5, "dropped, since a fragment of theirs falls apart by itself": 5, "left out for want of a value": 2}, "layers": 17, "left_out": ["SiCl* + H* → HCl* + Si*", "SiHCl* → SiCl* + H*"]}, "how_steps_are_given": "Each functional's list is the reaction energy and the barrier (electronic, in eV), and log10 of the rate constant per second at 200, 300 and 400 °C. All are for the bare face, and count from reactants that lie apart, so crowding changes them. A rate is the constant times each reactant's coverage, and a landing's is for one site at its dose's pressure. The bonds and the prefactor are rev-vdW-DF2's, and the prefactor goes with the electronic barrier at 300 °C. The lists of fastest steps rank only scissions, chosen transfers and desorption, and not additions or most other reverse steps, which may be faster.", "cycle": {"simulation": "rev-vdW-DF2's at 400 °C", "outcome": "no growth of ScSi, with solid SiC favoured", "route": "A closed route for one unit of film, which doesn't run at any useful rate. It's pieced together from the commonest steps in any of that simulation's cycles, with a preference for taking up a co-reactant and for ordinary by-products.", "net": {"reaction": "Sc(Me-amd)3(g) + SiH2Cl2(g) → ScSi(s) + 3 CH3NC(CH3)NCH2(g) + 3/2 H2(g) + 2 HCl(g)", "electronic energy, and free energy at 200, 300 and 400 °C with each gas at 1 bar, in eV": {"rev-vdW-DF2": [8.13, 4.56, 3.93, 3.29], "r²SCAN+rVV10": [8.88, 5.31, 4.68, 4.04], "optB88-vdW": [8.43, 4.86, 4.23, 3.59], "RPBE": [7.23, 3.66, 3.03, 2.4]}, "agreement": "The functionals agree on the sign at 300 °C, where they differ by up to 1.65 eV, or 42% of its mean size.", "by_other_methods": {"about": "Enthalpy at 298 K, partly from measurement. The gases and the solid's free atoms are in each method, in Gaussians, with rev-vdW-DF2's vibrations. The atoms condense by their elements' measured enthalpies of sublimation (CRC Handbook, 2000), and a compound forms from its elements in rev-vdW-DF2. It has no spin–orbit coupling, whose lowering of a heavy atom would put deposition further downhill. No rate or simulation uses it. Against the tabulated enthalpies of 12 reductions of gaseous halides and oxides by H₂, the mean absolute error was 0.46 eV (20% of the mean size) in ωB97M-V, 0.55 (23%) in ωB97M(2) and 0.35 (15%) in CCSD(T). So ωB97M-V missed our pass mark (0.5 eV and 15%). On the 26 reactions by which the slabs' methods were checked, the mean absolute error was 0.72 eV (21% of the mean size) in ωB97M-V, 0.85 (25%) in ωB97M(2) and 0.32 (9.4%) in CCSD(T). On the 3 that burn ligands, the mean absolute error was 1.68 eV (2.7% of the mean size) in ωB97M-V, 1.68 (2.7%) in ωB97M(2) and 0.32 (2.1%) in CCSD(T) (on the 1 that gave a value). No scored case had Rh or Ir.", "enthalpy_at_25_°C_eV": {"ωB97M-V": 7.93, "ωB97M(2)": 8.0}}}, "doses": [{"dose": "Sc(Me-amd)3", "sum": "Sc(Me-amd)3(g) + Si* → ScSi(s) + 3 CH3NC(CH3)NCH2(g) + 3/2 H2(g)", "steps": [{"step": "Sc(Me-amd)3(g) → Sc(Me-amd)3*", "rev-vdW-DF2": [-4.05, 0.0, 3.7, 3.6, 3.6], "r²SCAN+rVV10": [-4.23, 0.0, 3.7, 3.6, 3.6], "optB88-vdW": [-4.31, 0.0, 3.7, 3.6, 3.6], "RPBE": [-0.87, 0.0, 2.0, 0.5, -0.4]}, {"step": "Sc(Me-amd)3* → Sc(CH3NC(CH3)NCH2)(Me-amd)2* + H*", "rev-vdW-DF2": [0.03, 1.11, 3.8, 5.6, 6.8], "r²SCAN+rVV10": [0.01, 1.21, 2.7, 4.6, 6.0], "optB88-vdW": [-0.02, 1.13, 3.6, 5.4, 6.6], "RPBE": [0.03, 1.17, 3.2, 5.0, 6.3], "bonds_at_the_saddle": "C–H 1.72 Å", "log10_prefactor": 15.3}, {"step": "Sc(CH3NC(CH3)NCH2)(Me-amd)2* → Sc(Me-amd)2* + CH3NC(CH3)NCH2*", "rev-vdW-DF2": [-0.38, 0.78, 4.2, 5.5, 6.4], "r²SCAN+rVV10": [-0.25, 0.84, 3.6, 5.0, 6.0], "optB88-vdW": [-0.34, 0.73, 4.8, 6.0, 6.8], "RPBE": [-0.52, 0.88, 3.2, 4.6, 5.7], "bonds_at_the_saddle": "Sc–N 3.22 Å", "log10_prefactor": 12.4}, {"step": "Sc(Me-amd)2* → Sc(CH3NC(CH3)NCH2)(Me-amd)* + H*", "rev-vdW-DF2": [0.05, 0.97, 4.0, 5.5, 6.6], "r²SCAN+rVV10": [0.01, 1.01, 3.6, 5.2, 6.3], "optB88-vdW": [-0.01, 1.0, 3.7, 5.3, 6.4], "RPBE": [0.06, 1.08, 2.9, 4.5, 5.8], "bonds_at_the_saddle": "C–H 1.68 Å", "log10_prefactor": 14.0}, {"step": "Sc(CH3NC(CH3)NCH2)(Me-amd)* → Sc(Me-amd)* + CH3NC(CH3)NCH2*", "rev-vdW-DF2": [1.68, 2.13, -9.7, -5.8, -3.1], "r²SCAN+rVV10": [1.64, 2.12, -9.6, -5.8, -3.0], "optB88-vdW": [1.69, 2.1, -9.4, -5.6, -2.9], "RPBE": [1.36, 2.08, -9.1, -5.4, -2.7], "bonds_at_the_saddle": "Sc–N 3.59 Å", "log10_prefactor": 12.9}, {"step": "Sc(Me-amd)* → Sc(CH3NC(CH3)NCH2)* + H*", "rev-vdW-DF2": [0.11, 1.01, 3.6, 5.2, 6.3], "r²SCAN+rVV10": [0.11, 1.07, 2.9, 4.6, 5.8], "optB88-vdW": [0.07, 1.01, 3.6, 5.2, 6.3], "RPBE": [0.16, 1.1, 2.6, 4.4, 5.6], "bonds_at_the_saddle": "C–H 1.71 Å", "log10_prefactor": 14.1}, {"step": "Sc(CH3NC(CH3)NCH2)* → Sc* + CH3NC(CH3)NCH2*", "rev-vdW-DF2": [1.33, -4.8, -1.7, 0.4], "r²SCAN+rVV10": [1.5, 1.83, -6.8, -3.5, -1.1], "optB88-vdW": [1.31, 1.59, -4.3, -1.4, 0.7], "RPBE": [1.13, 1.56, -4.0, -1.1, 0.9], "bonds_at_the_saddle": "Sc–N 4.23 Å", "log10_prefactor": 12.6}, {"step": "CH3NC(CH3)NCH2* → CH3NC(CH3)NCH2(g)", "times": "3", "rev-vdW-DF2": [3.31, 3.31, -16.1, -10.0, -5.8], "r²SCAN+rVV10": [3.52, 3.52, -18.3, -11.9, -7.4], "optB88-vdW": [3.45, 3.45, -17.5, -11.2, -6.8], "RPBE": [2.19, 2.19, -4.1, -0.1, 2.6], "log10_prefactor": 19.1}, {"step": "2 H* → H2*", "times": "3/2", "rev-vdW-DF2": [0.55, 1.13, 2.1, 4.2, 5.7], "r²SCAN+rVV10": [0.62, 1.21, 1.3, 3.5, 5.1], "optB88-vdW": [0.6, 1.19, 1.5, 3.7, 5.2], "RPBE": [0.55, 1.19, 1.5, 3.7, 5.2], "bonds_at_the_saddle": "H–H 1.36 Å", "log10_prefactor": 14.1}, {"step": "H2* → H2(g)", "times": "3/2", "rev-vdW-DF2": [0.22, 0.22, 11.9, 12.1, 12.3], "r²SCAN+rVV10": [0.24, 0.24, 11.7, 11.9, 12.1], "optB88-vdW": [0.22, 0.22, 11.8, 12.1, 12.2], "RPBE": [0.05, 0.05, 13.0, 13.1, 13.1], "log10_prefactor": 14.0}, {"step": "Sc* → Sc(s)", "reaction_energy_eV": {"rev-vdW-DF2": -1.38, "r²SCAN+rVV10": -1.45, "optB88-vdW": -1.35, "RPBE": -1.39}}, {"step": "Sc(s) + Si* → ScSi(s)", "reaction_energy_eV": {"rev-vdW-DF2": -1.31, "r²SCAN+rVV10": -1.31, "optB88-vdW": -1.24, "RPBE": -1.1}}]}, {"dose": "SiH2Cl2", "sum": "SiH2Cl2(g) → 2 HCl(g) + Si*", "steps": [{"step": "SiH2Cl2(g) → SiH2Cl2*", "rev-vdW-DF2": [-2.33, 0.0, 4.9, 4.9, 4.8], "r²SCAN+rVV10": [-2.38, 0.0, 4.9, 4.9, 4.8], "optB88-vdW": [-2.46, 0.0, 4.9, 4.9, 4.8], "RPBE": [-1.57, 0.0, 4.9, 4.9, 4.8]}, {"step": "SiH2Cl2* → SiH2* + 2 Cl*, with no saddle by assumption", "note": "Many starts of SiH2Cl2* fell apart as they relaxed on the learned potential PET-MAD, so the simulation lets it split and rejoin with no saddle, beside any path that has one. DFT didn't test that.", "reaction_energy_eV": {"rev-vdW-DF2": -1.95, "r²SCAN+rVV10": -2.11, "optB88-vdW": -1.93, "RPBE": -1.91}}, {"step": "SiH2* → SiH* + H*", "rev-vdW-DF2": [-0.46, 0.2, 11.2, 11.6, 11.8], "r²SCAN+rVV10": [-0.52, 0.22, 11.0, 11.4, 11.7], "optB88-vdW": [-0.5, 0.22, 11.1, 11.5, 11.7], "RPBE": [-0.5, 0.22, 11.0, 11.4, 11.7], "bonds_at_the_saddle": "Si–H 2.05 Å", "log10_prefactor": 13.3}, {"step": "SiH* → Si* + H*", "rev-vdW-DF2": [-0.17, 0.4, 9.0, 9.7, 10.2], "r²SCAN+rVV10": [-0.24, 0.42, 8.8, 9.5, 10.1], "optB88-vdW": [-0.21, 0.41, 8.9, 9.6, 10.1], "RPBE": [-0.25, 0.41, 8.9, 9.6, 10.2], "bonds_at_the_saddle": "Si–H 2.40 Å", "log10_prefactor": 13.2}, {"step": "Cl* + H* → HCl(g)", "times": "2", "note": "No minimum was found for HCl*, whose pieces stand for it.", "rev-vdW-DF2": [2.94, 2.94, -15.9, -10.5, -6.7], "r²SCAN+rVV10": [3.12, 3.12, -17.9, -12.1, -8.1], "optB88-vdW": [3.08, 3.08, -17.5, -11.8, -7.8], "RPBE": [2.57, 2.57, -12.0, -7.2, -3.9], "log10_prefactor": 15.3}]}]}, "competing_reactions": {"fastest_steps_of_each_reactant_and_ligand": {"Sc(Me-amd)3*": [{"step": "Sc(Me-amd)3* → Sc(CH3NC(CH3)NCH2)(Me-amd)2* + H*", "values": "as above"}, {"step": "Sc(Me-amd)3* → Sc(Me-amd)2* + Me-amd*", "note": "Its top is the highest of several saddles.", "rev-vdW-DF2": [-0.8, 0.88, 3.3, 4.8, 5.9], "r²SCAN+rVV10": [-0.72, 0.92, 2.9, 4.5, 5.6], "optB88-vdW": [-0.76, 0.85, 3.7, 5.1, 6.1], "RPBE": [-1.05, 0.87, 3.5, 4.9, 6.0], "bonds_at_the_saddle": "Sc–N 3.28 Å", "log10_prefactor": 12.6}, {"step": "Sc(Me-amd)3* + H* → Sc(Me-amd)2* + HMe-amd*", "note": "Its top is the highest of several saddles.", "rev-vdW-DF2": [0.46, 1.55, -3.4, -0.6, 1.4], "r²SCAN+rVV10": [0.64, 1.64, -4.4, -1.4, 0.8], "optB88-vdW": [0.56, 1.64, -4.4, -1.3, 0.8], "RPBE": [0.28, 1.62, -4.1, -1.1, 1.0], "bonds_at_the_saddle": "Sc–N 2.26 Å, N–H 1.37 Å", "log10_prefactor": 13.1}, {"step": "Sc(Me-amd)3* → Sc(Me-amd)3(g)", "rev-vdW-DF2": [4.05, 4.05, -19.2, -11.8, -6.7], "r²SCAN+rVV10": [4.23, 4.23, -21.1, -13.4, -8.0], "optB88-vdW": [4.31, 4.31, -21.9, -14.1, -8.6], "RPBE": [0.87, 0.87, 13.0, 13.1, 13.1], "log10_prefactor": 23.8}], "SiH2Cl2*": [{"step": "SiH2Cl2* → SiH2* + 2 Cl*, with no saddle by assumption", "values": "as above"}, {"step": "SiH2Cl2* → SiH2Cl* + Cl*", "note": "Its lowest proposed path had no saddle. Any further barrier is the height of a pose on that path over the lowest one.", "rev-vdW-DF2": [-0.84, 0.0, 13.0, 13.1, 13.1], "r²SCAN+rVV10": [-0.85, 0.0, 13.0, 13.1, 13.1], "optB88-vdW": [-0.85, 0.0, 13.0, 13.1, 13.1], "RPBE": [-0.76, 0.0, 13.0, 13.1, 13.1], "log10_prefactor": 13.1}, {"step": "SiH2Cl2* → SiH* + 2 Cl* + H*", "note": "Its top is the highest of several saddles. No minimum was found for SiHCl2*, whose pieces stand for it.", "rev-vdW-DF2": [-2.41, -4.4, -1.4, 0.7], "r²SCAN+rVV10": [-2.63, 1.72, -5.4, -2.2, 0.1], "optB88-vdW": [-2.43, 1.68, -4.9, -1.8, 0.4], "RPBE": [-2.41, -4.4, -1.4, 0.7], "bonds_at_the_saddle": "Si–H 1.49 Å", "log10_prefactor": 12.9}, {"step": "SiH2Cl2* → SiH2Cl2(g)", "rev-vdW-DF2": [2.33, 2.33, -8.4, -4.3, -1.3], "r²SCAN+rVV10": [2.38, 2.38, -8.9, -4.7, -1.7], "optB88-vdW": [2.46, 2.46, -9.8, -5.4, -2.3], "RPBE": [1.57, 1.57, -0.3, 2.5, 4.4], "log10_prefactor": 16.2}], "Me-amd*": [{"step": "Me-amd* → CH3NC(CH3)NCH2* + H*", "rev-vdW-DF2": [0.45, 1.42, -0.4, 1.9, 3.6], "r²SCAN+rVV10": [0.49, 1.54, -1.6, 0.9, 2.7], "optB88-vdW": [0.4, 1.45, -0.7, 1.7, 3.4], "RPBE": [0.57, 1.53, -1.6, 0.9, 2.7], "bonds_at_the_saddle": "C–H 1.84 Å", "log10_prefactor": 14.4}, {"step": "Me-amd* → CH3CNCH3* + CH3N*", "rev-vdW-DF2": [0.76, 1.65, -4.0, -1.2, 0.8], "r²SCAN+rVV10": [0.86, 1.8, -5.7, -2.6, -0.3], "optB88-vdW": [0.73, 1.56, -3.2, -0.5, 1.5], "RPBE": [0.98, 2.02, -8.0, -4.5, -2.0], "bonds_at_the_saddle": "N–C 2.12 Å", "log10_prefactor": 13.3}]}, "the_precursor_alone": {"about": "One dose and purge of the precursor on the clean face at 400 °C, in rev-vdW-DF2's simulation.", "gases_given_off_less_taken_up_per_nm2": {"H2(g)": 4.3, "Sc(Me-amd)3(g)": -0.99, "HCN(g)": 0.64, "C2H2(g)": 0.068, "CH3NC(CH3)NCH2(g)": 0.02, "CH3NCCH2(g)": 0.012, "CH3CHNCH3(g)": 0.0064}, "left_on_each_nm2": {"C2*": 1.2, "N*": 1.1, "Sc(CH3NC(CH3)NCH2)(Me-amd)*": 0.98, "C*": 0.26, "CN*": 0.17, "CH3NCCH*": 0.06}, "one_of_its_routes": "Sc(Me-amd)3(g) → Sc(CH3NC(CH3)NCH2)(Me-amd)* + HCN(g) + 9/2 H2(g) + 3/2 C2* + N*", "steps": [{"step": "Sc(Me-amd)3(g) → Sc(Me-amd)3*", "values": "as above"}, {"step": "Sc(Me-amd)3* → Sc(CH3NC(CH3)NCH2)(Me-amd)2* + H*", "values": "as above"}, {"step": "Sc(CH3NC(CH3)NCH2)(Me-amd)2* → Sc(Me-amd)2* + CH3NC(CH3)NCH2*", "values": "as above"}, {"step": "Sc(Me-amd)2* → Sc(CH3NC(CH3)NCH2)(Me-amd)* + H*", "values": "as above"}, {"step": "CH3NC(CH3)NCH2* → CH3NC(CH3)N* + CH2*", "rev-vdW-DF2": [-0.04, 1.3, 0.6, 2.9, 4.5], "r²SCAN+rVV10": [-0.09, 1.41, -0.6, 1.9, 3.7], "optB88-vdW": [-0.08, 1.22, 1.4, 3.6, 5.1], "RPBE": [-0.13, 1.29, 0.7, 3.0, 4.7], "bonds_at_the_saddle": "C–N 2.28 Å", "log10_prefactor": 14.3}, {"step": "CH3NC(CH3)N* → CH3CNCH3* + N*", "rev-vdW-DF2": [0.52, 1.04, 1.6, 3.4, 4.7], "r²SCAN+rVV10": [0.6, 1.09, 1.1, 3.0, 4.3], "optB88-vdW": [0.5, 1.04, 1.5, 3.3, 4.6], "RPBE": [0.79, 1.46, -2.9, -0.3, 1.5], "bonds_at_the_saddle": "C–N 1.95 Å", "log10_prefactor": 12.5}, {"step": "CH3CNCH3* → CH3NCCH2* + H*", "rev-vdW-DF2": [-0.31, 0.74, 5.6, 6.7, 7.4], "r²SCAN+rVV10": [-0.33, 0.8, 5.0, 6.1, 7.0], "optB88-vdW": [-0.32, 0.76, 5.4, 6.5, 7.3], "RPBE": [0.05, 1.14, 1.3, 3.1, 4.4], "bonds_at_the_saddle": "C–H 1.71 Å", "log10_prefactor": 13.1}, {"step": "CH3NCCH2* → CH3NCCH* + H*", "rev-vdW-DF2": [-0.14, 0.87, 5.5, 6.9, 7.8], "r²SCAN+rVV10": [-0.17, 0.9, 5.1, 6.6, 7.6], "optB88-vdW": [-0.21, 0.82, 6.0, 7.3, 8.2], "RPBE": [-0.19, 0.87, 5.4, 6.8, 7.8], "bonds_at_the_saddle": "C–H 1.86 Å", "log10_prefactor": 14.5}, {"step": "CH3NCCH* → CH3N* + CHC*", "rev-vdW-DF2": [0.88, 1.4, -0.9, 1.6, 3.3], "r²SCAN+rVV10": [0.93, 1.47, -1.7, 0.9, 2.8], "optB88-vdW": [0.81, 1.34, -0.3, 2.1, 3.7], "RPBE": [0.96, 1.49, -1.9, 0.7, 2.6], "bonds_at_the_saddle": "C–N 2.18 Å", "log10_prefactor": 13.8}, {"step": "CH3N* → CH2N* + H*", "rev-vdW-DF2": [-0.01, 0.71, 7.3, 8.3, 9.0], "r²SCAN+rVV10": [-0.01, 0.77, 6.7, 7.8, 8.6], "optB88-vdW": [-0.07, 0.71, 7.2, 8.3, 9.0], "RPBE": [-0.14, 0.65, 7.9, 8.8, 9.5], "bonds_at_the_saddle": "C–H 1.69 Å", "log10_prefactor": 14.5}, {"step": "CH2N* → HCN* + H*", "rev-vdW-DF2": [0.19, 0.78, 5.9, 7.1, 7.9], "r²SCAN+rVV10": [0.18, 0.86, 5.0, 6.4, 7.3], "optB88-vdW": [0.11, 0.78, 5.9, 7.1, 7.9], "RPBE": [0.17, 0.87, 4.9, 6.3, 7.2], "bonds_at_the_saddle": "C–H 1.60 Å", "log10_prefactor": 13.9}, {"step": "HCN* → HCN(g)", "rev-vdW-DF2": [1.78, 1.78, -2.2, 1.1, 3.3], "r²SCAN+rVV10": [1.89, 1.89, -3.3, 0.1, 2.5], "optB88-vdW": [1.86, 1.86, -3.0, 0.3, 2.7], "RPBE": [1.28, 1.28, 3.1, 5.4, 7.0], "log10_prefactor": 16.7}, {"step": "CH2* → CH* + H*", "rev-vdW-DF2": [-0.17, 0.93, 4.3, 5.8, 6.9], "r²SCAN+rVV10": [-0.21, 1.01, 3.5, 5.1, 6.3], "optB88-vdW": [-0.22, 0.93, 4.3, 5.8, 6.9], "RPBE": [-0.18, 1.0, 3.5, 5.2, 6.3], "bonds_at_the_saddle": "C–H 1.65 Å", "log10_prefactor": 14.0}, {"step": "CH* → C* + H*", "times": "1/2", "rev-vdW-DF2": [0.51, 1.23, 0.9, 3.0, 4.5], "r²SCAN+rVV10": [0.59, 1.33, -0.1, 2.2, 3.8], "optB88-vdW": [0.5, 1.21, 1.2, 3.2, 4.7], "RPBE": [0.7, 1.29, 0.3, 2.5, 4.1], "bonds_at_the_saddle": "C–H 1.84 Å", "log10_prefactor": 13.8}, {"step": "CH* + C* → CHC*", "times": "1/2", "rev-vdW-DF2": [-0.6, 1.1, 1.7, 3.7, 5.1], "r²SCAN+rVV10": [-0.58, 1.15, 1.1, 3.3, 4.8], "optB88-vdW": [-0.62, 1.08, 1.9, 3.9, 5.3], "RPBE": [-0.8, 0.97, 3.1, 4.9, 6.1], "bonds_at_the_saddle": "C–C 2.33 Å", "log10_prefactor": 13.4}, {"step": "CHC* → C2* + H*", "times": "3/2", "rev-vdW-DF2": [-0.18, 0.83, 5.2, 6.5, 7.5], "r²SCAN+rVV10": [-0.22, 0.86, 4.8, 6.2, 7.2], "optB88-vdW": [-0.19, 0.89, 4.5, 6.0, 7.0], "RPBE": [-0.1, 0.98, 3.6, 5.2, 6.3], "bonds_at_the_saddle": "C–H 1.62 Å", "log10_prefactor": 13.8}, {"step": "2 H* → H2*", "times": "9/2", "values": "as above"}, {"step": "H2* → H2(g)", "times": "9/2", "values": "as above"}]}, "by_thermodynamics": {"about": "Each reactant's most favourable overall reaction by itself or with the film, whatever its rate, among the calculated solids and this network's gases, by rev-vdW-DF2's free energy at 300 °C.", "Sc(Me-amd)3": {"reaction": "12 ScSi(s) + Sc(Me-amd)3(g) → 7 ScH2(s) + 6 ScN(s) + 12 SiC(s) + 13/2 H2(g)", "electronic energy, and free energy at 200, 300 and 400 °C with each gas at 1 bar, in eV": {"rev-vdW-DF2": [-19.26, -23.01, -23.17, -23.35], "r²SCAN+rVV10": [-21.31, -25.06, -25.21, -25.4], "optB88-vdW": [-21.29, -25.04, -25.2, -25.38], "RPBE": [-10.32, -14.07, -14.22, -14.41]}, "agreement": "The functionals agree on the sign at 300 °C, where they differ by up to 10.99 eV, or 50% of its mean size."}, "SiH2Cl2": {"reaction": "2/3 ScSi(s) + SiH2Cl2(g) → 2/3 ScCl3(s) + 5/3 Si(s) + H2(g)", "electronic energy, and free energy at 200, 300 and 400 °C with each gas at 1 bar, in eV": {"rev-vdW-DF2": [-1.97, -1.72, -1.66, -1.61], "r²SCAN+rVV10": [-2.1, -1.84, -1.78, -1.73], "optB88-vdW": [-2.21, -1.95, -1.89, -1.84], "RPBE": [-1.2, -0.94, -0.89, -0.84]}, "agreement": "The functionals agree on the sign at 300 °C, where they differ by up to 1.00 eV, or 64% of its mean size."}}, "decomposition_in_the_gas": {"method": "Single points in Gaussian bases in our DFT code, on PBE0-D3(BJ) structures, for the single steps that a search with the learned potential OrbMol-v2 found likeliest. Saddles have transition-state theory's rates, and bonds that break without one a ceiling, from rejoining at every collision. The rates are for 10 Pa of the vapour in 100 Pa of N2, and are forward ones alone, so less is lost where the products rejoin. Surfaces, chains and routes of several steps aren't counted, and can be far faster. Against 5 measured rates of silanes' and aluminium alkyls' eliminations at high pressure, the rates were off by a mean factor of 18.1 in ωB97M-V, 19.8 in PBE0-D3(BJ) and 86.0 in r²SCAN-D4. As free-energy barriers, in ωB97M-V, 8 differences between them of over 0.2 eV (0.68 on average) were 29% off, and 100% had the right sign. So ωB97M-V missed our pass mark (tenfold, with differences under 50% off and 85% right in sign). No transition metal's rate was checked, nor the slowing at low pressure. These rates aren't in the simulation.", "Sc(Me-amd)3": {"fastest_at_400_°C": "Sc(Me-amd)3 → Sc(CH3NC(CH2)NCH3)(Me-amd) + HMe-amd", "log10 of a ceiling on the calculated channels' forward rate per second at 200, 300 and 400 °C": {"ωB97M-V": [-11.9, -6.5, -2.8], "PBE0-D3(BJ)": [-10.9, -5.7, -2.0], "r²SCAN-D4": [-10.8, -5.7, -2.0], "ωB97M(2)": [-12.3, -6.8, -3.0]}}, "SiH2Cl2": {"fastest_at_400_°C": "SiH2Cl2 → SiHCl + HCl", "log10 of the calculated channels' forward rate per second at 200, 300 and 400 °C": {"ωB97M-V": [-18.9, -13.3, -9.4], "PBE0-D3(BJ)": [-17.4, -12.1, -8.4], "r²SCAN-D4": [-18.2, -12.7, -8.9], "ωB97M(2)": [-19.7, -14.0, -10.0], "CCSD(T)": [-19.3, -13.6, -9.7]}}}}, "simulated_growth": {"about": "Simulated every 25 °C. Growth is the metal's atoms a nm² in the last cycle, and counts from 0.15. It's unlimited, as in chemical vapour deposition, if it's over 30 or if a dose of the precursor by itself still deposits over a quarter as much after 200 to 1,900 s of it, on the shared steps, which lack any traps or routes that this cycle's add. That deposit may then still be changing, by tenfold or more. What one reactant deposits otherwise is named at about that share, and etching is a net loss of the metal. Such rates assume an endless supply of gas. Self-limited growth needn't be saturated, since the cycle may clear the residues that stop a reactant by itself. A window is where growth is self-limited, the metal's share of the deposit is within 9 at.% of the film's, the precursor doesn't go on depositing with its residues, and no foreign solid is named. One is named only if it's favoured at the end of every dose (in unlimited growth, of the precursor's), among the elements and the incomplete set of compounds, nearly all binary, that were calculated. The face also has to hold over one atom a nm² of each of its foreign elements, even if only in whole ligands, so a solid may be favoured within a window too. Of several, the one that gains most for each of its atoms is named, though another may be more stable. All four functionals put every checked deposition from a halide, a carbonyl or RuO4 too far uphill, by about half of its enthalpy's mean size, so a lack of growth, or etching, may be false even where they agree.", "doubt": "The precursor's carbon has no sink in the model's main runs, so any that stays shuts the face, and limits the growth by assumption. A lack of deposition by the precursor alone, or a window's upper end, is therefore no sign that it's stable. In the other limit, if its carbon can also become graphite with no barrier, which may be too easy, the precursor alone first goes on depositing at 475 °C in rev-vdW-DF2. Only bare C atoms and chains become graphite, so any other fragments can jam the face, and delay that by over 100 K.", "rev-vdW-DF2": {"outcomes": {"50 to 125 °C": "no growth of ScSi, with solid SiC favoured", "150 to 275 °C": "no growth of ScSi, with solid C favoured", "300 to 650 °C": "no growth of ScSi, with solid SiC favoured"}, "°C": [100, 150, 200, 250, 300, 350, 400], "Sc in a cycle": [0, 0, 0, 0, 0, 0, 0.0061], "Si in a cycle": [0, 0, 0, 0, 0, 0, 0.0061], "Sc from the precursor alone, with no sink for its carbon": [0, 0, 0, 0, 0, 0, 0.0056], "Sc from the precursor alone, if its residues can form solids, and its carbon graphite, with no barrier": [0, 0, 0, 0, 0, 0, 0.0086], "C left in broken ligands by its first dose": [4.5, 4.1, 4.6, 7.5, 7.5, 7.5, 7.0], "at_400_°C_where_the_cycles_give_no_growth": {"left_on_each_nm2": {"Si*": 18, "C2*": 4.5, "N*": 2.8, "Sc(CH3NC(CH3)NCH2)(Me-amd)*": 0.32}, "most_limiting_step": "None was confirmed. Making Sc(CH3NC(CH3)NCH2)(Me-amd)* → Sc(Me-amd)* + CH3NC(CH3)NCH2* ten times faster both ways raises the growth a few cycles later from 0.0057 to 0.023, the most of 4 tried that pile up no residue, but that gain fades. Over the last 20 of 200 more cycles the mean growth is 0.0015 with that haste, and 0.002 without. No other step was followed so long."}}, "r²SCAN+rVV10": {"outcomes": {"50 to 650 °C": "no growth of ScSi, with solid SiC favoured"}, "°C": [100, 150, 200, 250, 300, 350, 400], "Sc in a cycle": [0, 0, 0, 0, 0, 0, 0], "Si in a cycle": [0, 0, 0, 0, 0, 0, 0], "Sc from the precursor alone, with no sink for its carbon": [0, 0, 0, 0, 0, 0, 0], "Sc from the precursor alone, if its residues can form solids, and its carbon graphite, with no barrier": [0, 0, 0, 0, 0, 0, 0], "C left in broken ligands by its first dose": [4.4, 4.0, 4.1, 4.7, 7.5, 7.5, 7.4], "at_400_°C_where_the_cycles_give_no_growth": {"left_on_each_nm2": {"Si*": 17, "C2*": 4.2, "N*": 3.6, "Sc(CH3NC(CH3)NCH2)(Me-amd)*": 0.27}, "most_limiting_step": "None was confirmed. Making Sc(CH3NC(CH3)NCH2)(Me-amd)* → Sc(Me-amd)* + CH3NC(CH3)NCH2* ten times faster both ways raises the growth a few cycles later from 0.0045 to 0.01, the most of 32 tried that pile up no residue, but that gain fades. Over the last 20 of 200 more cycles the mean growth is 5.5e-05 with that haste, and 0.00043 without. No other step was followed so long."}}, "optB88-vdW": {"outcomes": {"50 to 125 °C": "no growth of ScSi, with solid SiC favoured", "150 to 225 °C": "no growth of ScSi, with solid C favoured", "250 to 650 °C": "no growth of ScSi, with solid SiC favoured"}, "°C": [100, 150, 200, 250, 300, 350, 400], "Sc in a cycle": [0, 0, 0, 0, 0, 0, 0], "Si in a cycle": [0, 0, 0, 0, 0, 0, 0], "Sc from the precursor alone, with no sink for its carbon": [0, 0, 0, 0, 0, 0, 0.0074], "Sc from the precursor alone, if its residues can form solids, and its carbon graphite, with no barrier": [0, 0, 0, 0, 0, 0, 0.013], "C left in broken ligands by its first dose": [4.6, 4.1, 5.2, 7.5, 7.5, 7.4, 6.8], "at_400_°C_where_the_cycles_give_no_growth": {"left_on_each_nm2": {"Si*": 17, "C2*": 4.4, "N*": 3.5, "Sc(CH3NC(CH3)NCH2)(Me-amd)*": 0.14}, "most_limiting_step": "None was confirmed. Making Sc(CH3NC(CH3)NCH2)(Me-amd)* → Sc(Me-amd)* + CH3NC(CH3)NCH2* ten times faster both ways raises the growth a few cycles later from 0.0036 to 0.008, the most of 30 tried that pile up no residue, but that gain fades. Over the last 20 of 200 more cycles the mean growth is 0.00064 with that haste, and 0.00081 without. No other step was followed so long."}}, "RPBE": {"outcomes": {"50 to 650 °C": "no growth of ScSi"}, "°C": [100, 150, 200, 250, 300, 350, 400], "Sc in a cycle": [0, 0, 0, 0, 0, 0, 0], "Si in a cycle": [0, 0, 0, 0, 0, 0, 0], "Sc from the precursor alone, with no sink for its carbon": [0, 0, 0, 0, 0, 0, 0], "Sc from the precursor alone, if its residues can form solids, and its carbon graphite, with no barrier": [0, 0, 0, 0, 0, 0, 0], "C left in broken ligands by its first dose": [0, 0, 0, 0, 0, 0, 0], "at_400_°C_where_the_cycles_give_no_growth": {"left_on_each_nm2": {"Si*": 16}, "most_limiting_step": "None was confirmed. Making Sc(CH3NC(CH3)NCH2)(Me-amd)* → Sc(Me-amd)* + CH3NC(CH3)NCH2* ten times faster both ways raises the growth a few cycles later from 2.3e-06 to 6.9e-06, the most of 32 tried that pile up no residue, but that gain fades. Over the last 20 of 200 more cycles the mean growth is 2.3e-06 with that haste, and 2.3e-06 without. No other step was followed so long."}}, "rev-vdW-DF2, if every adsorbate crowds every other": {"50 to 75 °C": "no growth of ScSi, with solid ScCl3 favoured", "100 to 250 °C": "no growth of ScSi", "275 °C": "no growth of ScSi, with solid SiC favoured", "300 to 375 °C": "no growth of ScSi, with solid Si3N4 favoured", "400 to 650 °C": "no growth of ScSi"}, "rev-vdW-DF2, if a metal atom can join or leave the film with one halogen, as at a kink": {"50 to 125 °C": "no growth of ScSi, with solid SiC favoured", "150 to 275 °C": "no growth of ScSi, with solid C favoured", "300 to 650 °C": "no growth of ScSi, with solid SiC favoured"}}, "one_simulated_cycle": {"about": "Cycle 100 of rev-vdW-DF2's simulation at 400 °C, on each nm². Only the largest amounts are given.", "doses": [{"dose": "Sc(Me-amd)3", "gases_given_off_less_taken_up": {"H2(g)": 0.021, "HCN(g)": 0.013}, "left_after_its_purge": {"Si*": 18, "C2*": 4.5, "N*": 2.8, "Sc(CH3NC(CH3)NCH2)(Me-amd)*": 0.32, "C*": 0.06}, "change_in_solids": {}}, {"dose": "SiH2Cl2", "gases_given_off_less_taken_up": {"H2(g)": 0.032, "HCl(g)": 0.014, "HCN(g)": 0.0079, "SiH2Cl2(g)": -0.0069}, "left_after_its_purge": {"Si*": 18, "C2*": 4.5, "N*": 2.8, "Sc(CH3NC(CH3)NCH2)(Me-amd)*": 0.32, "C*": 0.058}, "change_in_solids": {}}], "atoms_still_piling_up_in_each_cycle": {"C": 0.0083}}, "simulated_window_up_to_400_°C": {"rev-vdW-DF2": "none", "r²SCAN+rVV10": "none", "optB88-vdW": "none", "RPBE": "none", "agreement": "No functional has one.", "rev-vdW-DF2, if every adsorbate crowds every other": "none", "rev-vdW-DF2, if the steps whose tops weren't found have no barrier": "none", "rev-vdW-DF2, if a metal atom can join or leave the film with one halogen, as at a kink": "none"}}